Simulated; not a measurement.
{"formula": "K8ThMo6O24", "space_group": "P-1", "property": "effective masses", "method": {"name": "r²SCAN without spin–orbit coupling or phonons, as the bare bands' conductivity masses, averaged over each edge's carriers at 300 K", "program": "The DFT code and BoltzTraP2 26.3.1"}, "notes": ["A carrier's mass is the harmonic mean over directions.", "The distance to the next band is the least at one k-point, among the states within 0.1 eV of the edge.", "A density-of-states mass gives the effective density of states at 300 K, and can lie under the conductivity mass where a band isn't parabolic.", "Values are capped at 50 mₑ. A heavier mass is only rough, and the interpolation's noise can make it far too light.", "In reality an actinide's 5f bands are much changed by spin–orbit coupling and by correlation, which are left out, so the figures for any edge that is made of them are only a rough guide.", "Coordinates of k are in the reciprocal axes of the conventional cell.", "The remaining notes are on the crystal's structure and ground state.", "In a wide-gap oxide of Ti, V, Nb, Ta, Mo or W, the gap in r²SCAN is typically 0 to 15% below the measured edge of absorption, by our tests."], "caution": "Some of these results are doubtful; see the notes after them.", "structure": {"cell": {"a": 10.254, "b": 10.264, "c": 14.49, "alpha": 75.76, "beta": 83.06, "gamma": 61.76}, "sites": [["K", "2i", 0.0053, 0.1436, 0.0447], ["K", "2i", 0.0099, 0.3458, 0.4591], ["K", "2i", 0.0202, 0.7476, 0.2471], ["K", "2i", 0.3105, 0.7046, 0.4521], ["K", "2i", 0.3241, 0.4867, 0.0496], ["K", "2i", 0.3274, 0.1804, 0.9582], ["K", "2i", 0.3319, 0.0764, 0.252], ["K", "2i", 0.3352, 0.9917, 0.5517], ["Th", "2i", 0.3057, 0.5687, 0.7495], ["Mo", "2i", -0.0014, 0.9482, 0.6483], ["Mo", "2i", 0.0015, 0.5516, 0.8543], ["Mo", "2i", 0.3258, 0.3872, 0.3436], ["Mo", "2i", 0.331, 0.8937, 0.8448], ["Mo", "2i", 0.3354, 0.2988, 0.6437], ["Mo", "2i", 0.3496, 0.7714, 0.1445], ["O", "2i", 0.003, 0.1213, 0.6045], ["O", "2i", 0.0041, 0.3757, 0.8956], ["O", "2i", 0.0386, 0.073, 0.2298], ["O", "2i", 0.0489, 0.5944, 0.7304], ["O", "2i", 0.1445, 0.0486, 0.4092], ["O", "2i", 0.1538, 0.3051, 0.1039], ["O", "2i", 0.1648, 0.5381, 0.8985], ["O", "2i", 0.1758, 0.3014, 0.611], ["O", "2i", 0.1764, 0.0252, 0.8962], ["O", "2i", 0.179, 0.793, 0.6294], ["O", "2i", 0.1942, 0.5168, 0.408], ["O", "2i", 0.2017, 0.787, 0.0851], ["O", "2i", 0.2499, 0.4279, 0.2315], ["O", "2i", 0.2969, 0.7404, 0.832], ["O", "2i", 0.3077, 0.7525, 0.266], ["O", "2i", 0.3262, 0.4826, 0.5995], ["O", "2i", 0.3421, 0.3002, 0.7672], ["O", "2i", 0.3648, 0.9895, 0.7341], ["O", "2i", 0.3538, 0.2052, 0.4019], ["O", "2i", 0.3741, 0.934, 0.1029], ["O", "2i", 0.4875, 0.8194, 0.9157], ["O", "2i", 0.4869, 0.4038, 0.8708], ["O", "2i", 0.4968, 0.1661, 0.5985], ["O", "2i", 0.5003, 0.3959, 0.3336]], "relaxed_in": "r²SCAN", "starting_structure": "a measured one from the Crystallography Open Database"}, "values": {"electron_mass_mₑ": 31, "electron_masses_by_direction_mₑ": {"at 11° from a": 17, "at 20° from the normal to the ac plane": 33, "at 4° from the normal to the ab plane": "over 50"}, "electron_density_of_states_mass_mₑ": 14, "effective_density_of_conduction_states_at_300_K_per_cm3": 1.4e+21, "conduction_bottom_at": "zone-boundary point k = (0.5, 0.5, 0)", "distance_to_the_next_conduction_band_eV": 0.0, "hole_mass_mₑ": "over 50", "hole_masses_by_direction_mₑ": {"at 4° from the normal to the ab plane": "over 50", "at 19° from b": "over 50", "at 10° from a": "over 50"}, "hole_density_of_states_mass_mₑ": 18, "effective_density_of_valence_states_at_300_K_per_cm3": 2e+21, "valence_top_at": "near k = (−0.25, 0.25, 0.05)", "distance_to_the_next_valence_band_eV": 0.0}, "ground_state": {"method": "r²SCAN", "program": "dft", "energy_above_hull_meV_per_atom": 2, "magnetic_order": "none"}, "notes_on_the_results": {"notes": ["Electrons, whose edge lies at the zone-boundary point k = (0.5, 0.5, 0): 16.7 mₑ at 11° from a, 32.9 at 20° from the normal to the ac plane and 130 at 4° from the normal to the ab plane, with a harmonic mean of 30.6. Their density-of-states mass, with all bands and valleys, is 14.3 mₑ. At the edge's own wavevector, the next band lies 0.01 eV higher. Among the states within 0.1 eV of the edge, that vertical distance falls to zero.", "The valence band comes within 0.02 eV of its top at the zone-boundary point k = (0.5, 0.5, 0) too.", "Holes, whose edge lies at a point near k = (−0.25, 0.25, 0.05): 55 mₑ at 4° from the normal to the ab plane, 72 at 19° from b and 100 at 10° from a, with a harmonic mean of 71. Their band comes within 0.02 eV of that edge at the zone-boundary point k = (0.5, 0.5, 0), where the gap counts as direct. Their density-of-states mass, with all bands and valleys, is 18.3 mₑ. At the edge's own wavevector, the next band lies 0.03 eV lower. Among the states within 0.1 eV of the edge, that vertical distance falls to zero.", "The interpolation failed our checks on a uniform k-mesh of 48 points, so these masses are from one of 120, with any finer points near the band edges."], "on_the_method": {"known_error": "We have no test on bands as narrow as its electrons' and holes', whose masses depend strongly on the functional, and whose real carriers often hop as small polarons."}}, "run_times": {"this_property": ["r²SCAN single point with band energies, 15 runs (78 atoms, 12 k-points): from 19 s (bands at 2 k-points) to 4.8 min (bands at 163 k-points) on 16 vCPUs (AMD EPYC), summing to 37 min.", "BoltzTraP2, band interpolation and Boltzmann transport, 2 runs (78 atoms, 42 bands): 5 s (66 irreducible k-points) and 5 s (348 irreducible k-points) on 4 vCPUs (Intel Xeon).", "Together these used 9.8 vCPU-hours."]}}